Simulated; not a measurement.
{"formula": "ZnSn2F6", "space_group": "C2/m", "property": "orbital make-up of the electronic states", "method": {"name": "r²SCAN+rVV10, with Löwdin's projections of the states", "program": "our DFT code", "known_error": "In our tests on 61 crystals, our DFT code and VASP agreed within 0.05 eV on a centre and 1 point on a share nine times in ten, but another choice of orbitals often changes a share by 10 to 60% of itself, and typically moves a centre by 0.1 eV, or by 0.3 for an early metal's d and 0.7 for a metal's p."}, "notes": ["Our DFT code projects the states on free atoms' orbitals, made orthogonal by Löwdin's method, and our own script averages over energy, so counts and shares are approximate.", "A shell's centre is the mean energy of the middle 80% of its filled states, over all its element's atoms, and its marks are the means around their 10% and 90% points. Its count includes its share of the bonds, so a formally empty shell has one too.", "What a shell has below the lowest energy that is counted, as in the 2s bands of N, O and F, is left out, so its count can be short.", "In our tests against measurement (in arXiv:1505.05245 and arXiv:2007.11150), r²SCAN put the d states of Zn and Cd 1.6 to 3.2 eV too high.", "Energies are from the valence-band top, and states are counted down to −12 eV, or −17 for Zn 3d and Sn 5s. A shell may have gaps between its marks, so its centre is a mean and needn't be a level. Weight in a distant band can pull a mark far out, and the centre too.", "The shares of the highest filled and the lowest empty state are means over any states that are degenerate with them. Those within 0.3 eV can differ, since a flatter band nearby can outweigh that state.", "The rest of the states lies in shells that aren't named, such as most elements' outer s, or in no orbital, as between the atoms. Most metals' empty p shells aren't projected on, so their neighbours' counts and shares take in part of that weight.", "These states are calculated without spin–orbit coupling, which would split Sn 5p.", "The remaining notes are on the crystal's structure and ground state.", "The gap of a halide in r²SCAN+rVV10 is typically 25 to 35% too narrow, by our tests."], "structure": {"cell": {"a": 9.542, "b": 3.394, "c": 8.16, "beta": 102.99}, "sites": [["Zn", "2a", 0, 0, 0], ["Sn", "4i", 0.2133, 0, 0.6952], ["F", "4i", 0.1254, 0, 0.2323], ["F", "4i", 0.3522, 0, 0.5163], ["F", "4i", 0.3814, 0, 0.0386]], "relaxed_in": "r²SCAN+rVV10", "starting_structure": "a calculated one from the Alexandria database"}, "values": {"filled_shells": {"Zn 3d": {"electrons_per_atom": 10.0, "centre_eV": -4.17, "lower_mark_eV": -5.4, "upper_mark_eV": -2.1}, "Sn 5s": {"electrons_per_atom": 1.8, "centre_eV": -3.1, "lower_mark_eV": -7.4, "upper_mark_eV": -0.1}, "Sn 5p": {"electrons_per_atom": 0.9, "centre_eV": -3.7, "lower_mark_eV": -6.0, "upper_mark_eV": -0.2}, "F 2p": {"electrons_per_atom": 5.6, "centre_eV": -3.81, "lower_mark_eV": -6.1, "upper_mark_eV": -1.7}}, "shares_within_0.3_eV_of_the_valence_band_top_percent": {"Sn 5s": 48, "F 2p": 38, "Sn 5p": 12, "Zn 3d": 1, "the rest": 1}, "shares_within_0.3_eV_of_the_conduction_band_bottom_percent": {"Sn 5p": 64, "F 2p": 9, "Sn 5s": 4, "the rest": 22}, "shares_of_the_highest_filled_state_percent": {"Sn 5s": 48, "F 2p": 38, "Sn 5p": 13, "the rest": 1}, "shares_of_the_lowest_empty_state_percent": {"Sn 5p": 64, "F 2p": 9, "Sn 5s": 6, "the rest": 22}}, "ground_state": {"method": "r²SCAN+rVV10", "program": "our DFT code", "energy_above_hull_meV_per_atom": 104, "magnetic_order": "none"}, "notes_on_the_results": {"notes": ["The remaining notes are on the crystal's structure and ground state.", "Another structure of this formula, one from Alexandria in space group P2_1/c, lies 67 meV per atom below the crystal."]}, "run_times": {"this_property": ["Our DFT code, r²SCAN+rVV10 single point with density of states (9 atoms, 256 k-points, 2,023-point k-mesh for the density of states): 17 s on 16 vCPUs (AMD EPYC)."]}}